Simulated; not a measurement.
{"formula": "AgCrZrS4", "space_group": "Imma", "property": "shifts of the vibrations at Γ with pressure", "method": {"name": "harmonic modes at Γ, from force constants by displacements in r²SCAN, in cells with 2% less and more volume, with the shape and atoms relaxed, in the same magnetic order", "program": "The DFT code, with our own scripts for the modes and their slopes", "known_error": "We haven't tested a magnet's slopes against measurement, but in 14 insulators without moments, half of 62 measured slopes, all under 10 cm⁻¹ per GPa, were met within 0.4."}, "notes": ["A Grüneisen parameter is −d ln ν/d ln V, and a slope is that times the frequency over the bulk modulus, both at zero pressure and 0 K.", "Under 50 cm⁻¹ neither a Grüneisen parameter nor a slope counts as a value, since a small error in the forces can change them much.", "In our tests, two codes' Grüneisen parameters differed by up to 0.15 for lines above 170 cm⁻¹, and mostly by up to 0.4 for those from 90 to 150, and none under 90 was compared. For a line near 90 cm⁻¹ that pressure softens fast, they were −5.9 and −4.4.", "Polar modes are taken at their transverse frequencies.", "The remaining notes are on the crystal's structure and ground state.", "r²SCAN can choose the wrong magnetic order, or give one to a crystal that really has none."], "caution": "The crystal's structure or ground state is in some doubt; see the notes after the results.", "structure": {"cell": {"a": 7.366, "b": 7.526, "c": 10.395}, "sites": [["Ag", "4e", 0, 0.25, 0.6388], ["Cr", "4c", 0.25, 0.25, 0.25], ["Zr", "4a", 0, 0, 0], ["S", "8h", 0, 0.0364, 0.2455], ["S", "8i", 0.2371, 0.25, 0.0138]], "relaxed_in": "r²SCAN", "starting_structure": "a calculated one from the Materials Project"}, "values": {"highest_mode_slope_cm-1_per_GPa": 5.8, "highest_mode_gruneisen_parameter": 1.22, "least_gruneisen_parameter_of_modes_from_50_cm-1": -0.6, "modes": [{"frequency_cm-1": 49, "symmetry": "Au", "allowed_in": "neither Raman nor infrared", "gruneisen_parameter": null, "slope_cm-1_per_GPa": null, "kinetic_energy_and_motion": "Zr 88%"}, {"frequency_cm-1": 50, "symmetry": "B2u", "allowed_in": "infrared", "gruneisen_parameter": null, "slope_cm-1_per_GPa": null, "kinetic_energy_and_motion": "Zr 54%, Ag 28%"}, {"frequency_cm-1": 66, "symmetry": "B2u", "allowed_in": "infrared", "gruneisen_parameter": -0.2, "slope_cm-1_per_GPa": -0.1, "kinetic_energy_and_motion": "Zr 67%, S 16%"}, {"frequency_cm-1": 72, "symmetry": "B3u", "allowed_in": "infrared", "gruneisen_parameter": -0.6, "slope_cm-1_per_GPa": -0.5, "kinetic_energy_and_motion": "Ag 54%, S 27%, Cr 16%"}, {"frequency_cm-1": 77, "symmetry": "Ag", "allowed_in": "Raman", "gruneisen_parameter": 1.3, "slope_cm-1_per_GPa": 1.3, "kinetic_energy_and_motion": "Ag 96%"}, {"frequency_cm-1": 78, "symmetry": "B1u", "allowed_in": "infrared", "gruneisen_parameter": 0.1, "slope_cm-1_per_GPa": 0.1, "kinetic_energy_and_motion": "Ag 58%, Zr 26%"}, {"frequency_cm-1": 79, "symmetry": "B2g", "allowed_in": "Raman", "gruneisen_parameter": 1.5, "slope_cm-1_per_GPa": 1.5, "kinetic_energy_and_motion": "Ag 97%"}, {"frequency_cm-1": 86, "symmetry": "B3g", "allowed_in": "Raman", "gruneisen_parameter": 2.4, "slope_cm-1_per_GPa": 2.6, "kinetic_energy_and_motion": "Ag 93%"}, {"frequency_cm-1": 97, "symmetry": "B3u", "allowed_in": "infrared", "gruneisen_parameter": -0.4, "slope_cm-1_per_GPa": -0.5, "kinetic_energy_and_motion": "S 40%, Cr 35%, Zr 25%"}, {"frequency_cm-1": 116, "symmetry": "B1u", "allowed_in": "infrared", "gruneisen_parameter": 0.6, "slope_cm-1_per_GPa": 0.9, "kinetic_energy_and_motion": "Zr 45%, Cr 29%, S 22%"}, {"frequency_cm-1": 137, "symmetry": "Au", "allowed_in": "neither Raman nor infrared", "gruneisen_parameter": -0.1, "slope_cm-1_per_GPa": -0.1, "kinetic_energy_and_motion": "S 50%, Cr 47%"}, {"frequency_cm-1": 160, "symmetry": "B2u", "allowed_in": "infrared", "gruneisen_parameter": 2.6, "slope_cm-1_per_GPa": 5.4, "kinetic_energy_and_motion": "S 34%, Zr 28%, Ag 25%"}, {"frequency_cm-1": 176, "symmetry": "B3u", "allowed_in": "infrared", "gruneisen_parameter": 1.11, "slope_cm-1_per_GPa": 2.5, "kinetic_energy_and_motion": "S 36%, Zr 27%, Cr 21%"}, {"frequency_cm-1": 185, "symmetry": "B1u", "allowed_in": "infrared", "gruneisen_parameter": 1.26, "slope_cm-1_per_GPa": 3.0, "kinetic_energy_and_motion": "Zr 71%, S 18%"}, {"frequency_cm-1": 210, "symmetry": "B2u", "allowed_in": "infrared", "gruneisen_parameter": 1.73, "slope_cm-1_per_GPa": 4.6, "kinetic_energy_and_motion": "S 69%, Zr 16%"}, {"frequency_cm-1": 214, "symmetry": "B2g", "allowed_in": "Raman", "gruneisen_parameter": 1.47, "slope_cm-1_per_GPa": 4.0, "kinetic_energy_and_motion": "S 99%; stretches Cr–S"}, {"frequency_cm-1": 226, "symmetry": "B1g", "allowed_in": "Raman", "gruneisen_parameter": 1.45, "slope_cm-1_per_GPa": 4.2, "kinetic_energy_and_motion": "S 100%; stretches Cr–S"}, {"frequency_cm-1": 232, "symmetry": "B1u", "allowed_in": "infrared", "gruneisen_parameter": 1.29, "slope_cm-1_per_GPa": 3.8, "kinetic_energy_and_motion": "S 48%, Cr 43%"}, {"frequency_cm-1": 235, "symmetry": "B3u", "allowed_in": "infrared", "gruneisen_parameter": 1.98, "slope_cm-1_per_GPa": 5.9, "kinetic_energy_and_motion": "S 49%, Cr 44%; stretches Cr–S"}, {"frequency_cm-1": 239, "symmetry": "Ag", "allowed_in": "Raman", "gruneisen_parameter": 1.38, "slope_cm-1_per_GPa": 4.2, "kinetic_energy_and_motion": "S 99%; stretches Cr–S"}, {"frequency_cm-1": 242, "symmetry": "B3g", "allowed_in": "Raman", "gruneisen_parameter": 1.37, "slope_cm-1_per_GPa": 4.2, "kinetic_energy_and_motion": "S 99%"}, {"frequency_cm-1": 247, "symmetry": "B1g", "allowed_in": "Raman", "gruneisen_parameter": 0.93, "slope_cm-1_per_GPa": 2.9, "kinetic_energy_and_motion": "S 100%"}, {"frequency_cm-1": 252, "symmetry": "Au", "allowed_in": "neither Raman nor infrared", "gruneisen_parameter": 1.37, "slope_cm-1_per_GPa": 4.4, "kinetic_energy_and_motion": "S 58%, Cr 36%"}, {"frequency_cm-1": 255, "symmetry": "B2u", "allowed_in": "infrared", "gruneisen_parameter": 1.35, "slope_cm-1_per_GPa": 4.4, "kinetic_energy_and_motion": "S 66%, Cr 30%"}, {"frequency_cm-1": 260, "symmetry": "B1u", "allowed_in": "infrared", "gruneisen_parameter": 1.51, "slope_cm-1_per_GPa": 5.0, "kinetic_energy_and_motion": "S 52%, Cr 44%; stretches Cr–S"}, {"frequency_cm-1": 267, "symmetry": "Au", "allowed_in": "neither Raman nor infrared", "gruneisen_parameter": 1.8, "slope_cm-1_per_GPa": 6.1, "kinetic_energy_and_motion": "S 80%, Cr 17%; stretches Cr–S"}, {"frequency_cm-1": 267, "symmetry": "B1u", "allowed_in": "infrared", "gruneisen_parameter": 1.52, "slope_cm-1_per_GPa": 5.2, "kinetic_energy_and_motion": "S 65%, Cr 30%; stretches Cr–S"}, {"frequency_cm-1": 269, "symmetry": "B2g", "allowed_in": "Raman", "gruneisen_parameter": 1.24, "slope_cm-1_per_GPa": 4.2, "kinetic_energy_and_motion": "S 100%"}, {"frequency_cm-1": 270, "symmetry": "B3u", "allowed_in": "infrared", "gruneisen_parameter": 2.02, "slope_cm-1_per_GPa": 6.9, "kinetic_energy_and_motion": "Cr 53%, S 47%; stretches Cr–S"}, {"frequency_cm-1": 283, "symmetry": "Ag", "allowed_in": "Raman", "gruneisen_parameter": 1.11, "slope_cm-1_per_GPa": 4.0, "kinetic_energy_and_motion": "S 100%"}, {"frequency_cm-1": 286, "symmetry": "B3g", "allowed_in": "Raman", "gruneisen_parameter": 1.59, "slope_cm-1_per_GPa": 5.8, "kinetic_energy_and_motion": "S 97%; stretches Ag–S"}, {"frequency_cm-1": 312, "symmetry": "B2g", "allowed_in": "Raman", "gruneisen_parameter": 1.57, "slope_cm-1_per_GPa": 6.2, "kinetic_energy_and_motion": "S 98%; stretches Ag–S"}, {"frequency_cm-1": 324, "symmetry": "Ag", "allowed_in": "Raman", "gruneisen_parameter": 1.6, "slope_cm-1_per_GPa": 6.6, "kinetic_energy_and_motion": "S 98%; stretches Ag–S"}, {"frequency_cm-1": 330, "symmetry": "B3u", "allowed_in": "infrared", "gruneisen_parameter": 1.43, "slope_cm-1_per_GPa": 6.0, "kinetic_energy_and_motion": "S 66%, Cr 17%, Zr 16%; stretches Ag–S and Cr–S"}, {"frequency_cm-1": 342, "symmetry": "B3g", "allowed_in": "Raman", "gruneisen_parameter": 1.11, "slope_cm-1_per_GPa": 4.8, "kinetic_energy_and_motion": "S 98%"}, {"frequency_cm-1": 345, "symmetry": "B1u", "allowed_in": "infrared", "gruneisen_parameter": 1.5, "slope_cm-1_per_GPa": 6.6, "kinetic_energy_and_motion": "S 64%, Cr 26%; stretches Cr–S and Ag–S"}, {"frequency_cm-1": 350, "symmetry": "B2u", "allowed_in": "infrared", "gruneisen_parameter": 1.61, "slope_cm-1_per_GPa": 7.2, "kinetic_energy_and_motion": "S 67%, Cr 25%; stretches Cr–S and Ag–S"}, {"frequency_cm-1": 367, "symmetry": "B1u", "allowed_in": "infrared", "gruneisen_parameter": 1.46, "slope_cm-1_per_GPa": 6.8, "kinetic_energy_and_motion": "S 85%; stretches Ag–S"}, {"frequency_cm-1": 372, "symmetry": "Ag", "allowed_in": "Raman", "gruneisen_parameter": 1.22, "slope_cm-1_per_GPa": 5.8, "kinetic_energy_and_motion": "S 100%; stretches Ag–S"}], "bulk_modulus_GPa": 79, "percent_change_of_axes_for_1_percent_of_volume": {"a": 0.35, "b": 0.22, "c": 0.43}}, "ground_state": {"method": "r²SCAN", "program": "dft", "energy_above_hull_meV_per_atom": 6, "magnetic_order": "antiferromagnetic"}, "notes_on_the_results": {"notes": ["A separate calculation of its harmonic spectrum, by frozen waves, found no imaginary mode at its own wavevectors.", "The remaining notes are on the crystal's structure and ground state.", "Learned potentials relaxed some other structures of this formula and put them higher, and DFT didn't calculate them, so one may still be lower.", "Without a U, the gap in r²SCAN of a compound with moments on an open d shell can be several times too narrow."]}, "run_times": {"this_property": ["r²SCAN relaxation in a fixed cell, 8 runs (28 atoms, 72 k-points, spin-polarised): from 38 s (2 steps) to 72 s (4 steps) on 16 vCPUs (AMD EPYC), summing to 7.5 min.", "r²SCAN finite-difference Γ-point phonons with their ground state, 4 runs (28 atoms, spin-polarised): from 14 min (36 k-points) to 71 min (150 k-points) on 16 vCPUs (Intel Xeon), summing to 3.6 h.", "Together these used 59 vCPU-hours."]}}